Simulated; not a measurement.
{"subject": "Diffusion of one N adatom on Cu(100)", "series": ["Adatoms on Cu(100), in which the adatom changes", "N adatoms on metals' fcc (100) faces, in which the substrate's metal changes"], "substrate": "The cell has Cu₈₀ and one adatom, in 10.07 × 10.07 Å at 90°, and is 22.6 Å high. It was cut from the fcc crystal (a = 3.561 Å in r²SCAN+rVV10), with close-packed rows along x, and its lowest 32 atoms are held. The clean slab was relaxed in each semilocal method, also from one random shake, which found nothing lower by over 0.02 eV. No other reconstruction was tried, whatever the real face does.", "method": {"r²SCAN+rVV10": "Plane-wave PAW in our DFT code, with a cutoff of 510 eV (the middle of a smooth one), 3 × 3 k-points centred on Γ, Gaussian smearing of 0.15 eV extrapolated to zero, and a dipole correction. Sites and saddles were run without spin, unless a test of each found a lower magnetic state. Each site and saddle is converged to 0.03 eV/Å on DFT's own forces, and each saddle's DFT curvature along its path is negative or nearly zero, unless a doubt says otherwise. Forces had an SCF tolerance of 1e-6 eV an atom, which is looser than the default. Each energy had the default, and the program's search for lower electronic states.", "PBEsol": "Converged in the same way at its own lattice constant (+0.1%), with a cutoff of 510 eV. Its points began at r²SCAN+rVV10's, and it had no search of its own for other sites or paths.", "RPBE": "Converged in the same way at its own lattice constant (+3.2%), with a cutoff of 510 eV. Its points began at r²SCAN+rVV10's, and it had no search of its own for other sites or paths.", "search": "The learned potential PET-MAD-S v1.6.0, corrected to this case's 15 r²SCAN+rVV10 points, proposed the structures. From 5 unlike places it found 1 site and traced 2 paths between sites. Exchange with the surface's atoms isn't covered. Every energy here is DFT's, but which sites a saddle joins, and the stability of each point in other directions, rest on that corrected potential.", "left_out": "The energies have no zero-point or thermal part, and no spin–orbit coupling. The cell is neutral, and the surface has no defects but those named."}, "known_errors": ["Against 87 measured barriers on flat faces, mostly of metals, r²SCAN+rVV10's median error is 26% (0.08 eV), more often too high than too low, which misses our mark of 20%. Between cases that share an adatom or a substrate and differ by over 0.1 eV, it has the right order in 169 of 186 pairs, with a mean error of 47% of the mean difference. The measurements have errors too, and those of different laboratories sometimes differ severalfold. On the 67 that all three have, the median errors are 25% in r²SCAN+rVV10, 26% in PBEsol and 19% in RPBE.", "Against 26 measured adsorption energies of metal atoms, nearly all on metals, r²SCAN+rVV10's median error is 26% (0.53 eV; always guessing the measured median gives 15%), and it binds too strongly in 21. That misses our mark of 10%.", "A harder search from other starts, begun on another potential, was made for 24 random cases of this sort. It changed none of 31 barriers by over 0.03 eV, and 2 more had a value in only one of the searches. Rearranged structures are only met by chance, and it met one over 0.1 eV below the usual search's lowest in 1 of those cases. In one its lowest site was 1.6 eV (20%) higher.", "In 15 random cases on flat metals, two more layers with a finer k-mesh and more vacuum changed barriers by a mean of 0.01 eV (2% of their mean size) and at most 0.03 eV, and adsorption energies by a mean of 0.04 eV (1% or less of their mean size) and at most 0.14 eV. In 1 case the larger cell gave no barrier. In one more the two cells' lowest sites were unlike structures, 2.8 eV apart.", "In 11 random cases on flat metals, a wider cell changed barriers by a mean of 0.01 eV (3% of their mean size) and at most 0.07 eV, and adsorption energies by a mean of 0.04 eV (1% of their mean size) and at most 0.11 eV. In one more the two cells' lowest sites were unlike structures, 1.1 eV apart."], "meanings": "An adsorption energy is from the clean slab and the free atom, and is negative where the atom binds. A barrier for hopping is the highest saddle on the lowest route that was found from the adatom's lowest site to a copy of it, less that site's energy. A structure counts as rearranged, and not as a site, if an atom of the slab has left its place, or if the adatom lies over 2 Å below where it would touch the slab from above (by covalent radii).", "energies_eV": {"barrier for hopping, in the easiest direction": {"r²SCAN+rVV10": 1.742}, "adsorption energy": {"r²SCAN+rVV10": -4.619, "PBEsol": -5.257, "RPBE": -4.186}}, "not_found": ["The barrier for hopping in the easiest direction isn't given in PBEsol, as it repeated only the sunken saddle, though a raised one is lower in it.", "The barrier for hopping in the easiest direction isn't given in RPBE, as it repeated only the sunken saddle, though a raised one is lower in it."], "agreement_between_methods": ["The adsorption energy spans 1.071 eV among these 3 methods, or 23% of their mean size.", "They agree on the sign of each energy that more than one of them gives."], "second_code": "r²SCAN+rVV10 single points in VASP, on our DFT code's structures in that functional, at 600 eV and with its own PAW datasets, put the barrier for hopping in the easiest direction at 1.732 eV. That is -0.010 eV (-1%) from our DFT code's, and VASP's largest force on a free atom is 0.02 eV/Å.", "rates_per_second": {"about": "At 25, 100, 250 and 400 °C, for crossing one copy of that saddle from the site that its barrier counts from, by transition-state theory with no tunnelling or recrossing. Every method takes r²SCAN+rVV10's prefactors, which treat the adatom alone, on a held slab, as a quantum harmonic oscillator. The prefactors haven't been checked against measurements, and an error of 0.1 eV in a barrier changes a rate 49-fold at 25 °C and 5.6-fold at 400 °C.", "hopping, in the easiest direction": {"prefactor": "9.3e12, 9.2e12, 9.1e12, 9.1e12 (from vibrations of 8.1, 16.5 and 16.6 THz at the site, and 11.3 and 21.9 THz across the saddle)", "r²SCAN+rVV10": "3.3e-17, 2.7e-11, 1.5e-4, 8.2e-1"}}, "routes_in_r²SCAN+rVV10": {"barrier for hopping, in the easiest direction": "Routes of this height span the whole plane. On the corrected potential one of them has 1 move, of 2.5 Å, and advances by (-2.5, 0.0) Å."}, "sites_and_saddles_in_r²SCAN+rVV10": {"lowest site": {"place": "a fourfold hollow", "nearest_neighbours_A": "4 Cu at 1.89, 1 Cu at 2.18", "height_over_the_clean_slab's_outermost_atom_A": 0.45, "most_displaced_atom_of_the_slab": "Cu, by 0.11 Å", "adatom's_Bader_charge_e": -1.18, "adatom's_Hirshfeld_moment_muB": 0.0, "change_in_the_work_function_eV": 0.1, "atoms_around_the_adatom_A": "N 0.00 0.00 0.00; Cu 1.31 -1.31 -0.37; Cu -1.31 1.31 -0.37; Cu 1.31 1.31 -0.37; Cu -1.31 -1.31 -0.37; Cu 0.00 0.00 -2.18; Cu -2.52 0.00 -2.17; Cu 0.00 2.52 -2.17; Cu 0.00 -2.52 -2.17; Cu 2.52 0.00 -2.17; Cu -3.79 1.27 -0.45; Cu -3.79 -1.27 -0.45; Cu -1.26 3.79 -0.45; Cu 1.27 -3.79 -0.45; Cu 1.27 3.79 -0.45; Cu -1.27 -3.79 -0.45; Cu 3.79 1.27 -0.45; Cu 3.79 -1.27 -0.45; Cu -2.51 2.51 -2.17; Cu -2.51 -2.51 -2.17; Cu 2.51 -2.51 -2.17; Cu 2.52 2.51 -2.17"}, "saddle of the hop": {"energy_over_the_lowest_site_eV": 1.742, "place": "a bridge", "nearest_neighbours_A": "2 Cu at 1.79, 2 Cu at 1.98", "height_over_the_clean_slab's_outermost_atom_A": -0.14, "most_displaced_atom_of_the_slab": "Cu, by 0.66 Å", "adatom's_Bader_charge_e": -1.12, "adatom's_Hirshfeld_moment_muB": 0.0, "change_in_the_work_function_eV": 0.02, "adatom's_rough_share_of_the_motion_along_the_path": 0.63, "atoms_around_the_adatom_A": "N 0.00 0.00 0.00; Cu 1.69 0.36 0.47; Cu -1.69 -0.36 0.48; Cu -0.03 -1.24 -1.54; Cu 0.03 1.25 -1.54; Cu 1.28 -2.42 0.16; Cu -1.28 2.43 0.16; Cu -1.27 -2.73 0.18; Cu 1.27 2.73 0.18; Cu 2.53 -1.22 -1.58; Cu -2.52 1.22 -1.58; Cu -2.54 -1.29 -1.61; Cu 2.54 1.30 -1.61; Cu -1.26 0.00 -3.38; Cu 1.26 0.01 -3.38; Cu -3.89 0.08 0.14; Cu 3.89 -0.07 0.14; Cu 0.00 -3.77 -1.60; Cu 0.00 3.77 -1.60"}}, "clean_surface": {"work_function_eV": {"r²SCAN+rVV10": 4.6, "PBEsol": 4.63, "RPBE": 4.31}, "top_layer's_d_band_centre_from_the_Fermi_level_eV": {"r²SCAN+rVV10": {"Cu": -2.51}}}, "free_atom": {"moment_muB": {"r²SCAN+rVV10": 3.0, "PBEsol": 3.0, "RPBE": 3.0}}, "run_times": ["r²SCAN+rVV10 relaxation of a bulk metal in our DFT code (1 atoms): 8 s on 8 vCPUs (AMD EPYC).", "r²SCAN+rVV10 relaxation of a clean slab in our DFT code (80 atoms): 375 s on 16 vCPUs (AMD EPYC).", "search for sites and paths on the learned potential PET-MAD-S v1.6.0 (81 atoms): 93 s on 8 vCPUs (AMD EPYC).", "r²SCAN+rVV10 single points that steer the search in our DFT code (81 atoms): 111 s on 16 vCPUs (AMD EPYC).", "search for sites and paths on the learned potential PET-MAD-S v1.6.0, corrected to the DFT points so far, 5 runs (81 atoms): 65 to 144 s each on 8 vCPUs (AMD EPYC, Intel Xeon).", "r²SCAN+rVV10 points that settle a minimum, and its search for lower states, in our DFT code (81 atoms): 445 s on 16 vCPUs (AMD EPYC).", "r²SCAN+rVV10 points that settle a saddle, and its search for lower states, in our DFT code, 3 runs (81 atoms): 534 to 726 s each on 16 vCPUs (AMD EPYC).", "r²SCAN+rVV10 single point of a clean slab, with the search for lower states, in our DFT code (80 atoms): 366 s on 16 vCPUs (AMD EPYC).", "r²SCAN+rVV10 states of a free atom in our DFT code (1 atoms): 41 s on 8 vCPUs (AMD EPYC).", "r²SCAN+rVV10 single points for the adatom's vibrations in our DFT code, 2 runs (81 atoms): 196 to 282 s each on 16 vCPUs (AMD EPYC).", "PBEsol relaxation of a bulk metal in our DFT code (1 atoms): 7 s on 8 vCPUs (AMD EPYC).", "PBEsol relaxation of a clean slab in our DFT code, 2 runs (80 atoms): 21 to 191 s each on 16 vCPUs (AMD EPYC).", "PBEsol single point of a clean slab, with the search for lower states, in our DFT code (80 atoms): 256 s on 16 vCPUs (AMD EPYC).", "PBEsol states of a free atom in our DFT code (1 atoms): 15 s on 8 vCPUs (AMD EPYC).", "PBEsol points that settle a minimum, and its search for lower states, in our DFT code (81 atoms): 240 s on 16 vCPUs (AMD EPYC).", "PBEsol points that settle a saddle, and its search for lower states, in our DFT code (81 atoms): 292 s on 16 vCPUs (AMD EPYC).", "RPBE relaxation of a bulk metal in our DFT code (1 atoms): 6 s on 8 vCPUs (AMD EPYC).", "RPBE relaxation of a clean slab in our DFT code, 2 runs (80 atoms): 19 to 221 s each on 16 vCPUs (AMD EPYC).", "RPBE single point of a clean slab, with the search for lower states, in our DFT code (80 atoms): 273 s on 16 vCPUs (AMD EPYC).", "RPBE states of a free atom in our DFT code (1 atoms): 16 s on 8 vCPUs (AMD EPYC).", "RPBE points that settle a minimum, and its search for lower states, in our DFT code (81 atoms): 272 s on 16 vCPUs (AMD EPYC).", "RPBE points that settle a saddle, and its search for lower states, in our DFT code (81 atoms): 361 s on 16 vCPUs (AMD EPYC)."]}